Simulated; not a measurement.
{"formula": "Lu2Hf2O7", "space_group": "C2/m", "property": "orbital make-up of the electronic states", "method": {"name": "r²SCAN, with Löwdin's projections of the states", "program": "our DFT code", "known_error": "In our tests on 61 crystals, our DFT code and VASP agreed within 0.05 eV on a centre and 1 point on a share nine times in ten, but another choice of orbitals often changes a share by 10 to 60% of itself, and typically moves a centre by 0.1 eV, or by 0.3 for an early metal's d and 0.7 for a metal's p."}, "notes": ["Our DFT code projects the states on free atoms' orbitals, made orthogonal by Löwdin's method, and our own script averages over energy, so counts and shares are approximate.", "A shell's centre is the mean energy of the middle 80% of its filled states, over all its element's atoms, and its marks are the means around their 10% and 90% points. Its count includes its share of the bonds, so a formally empty shell has one too.", "What a shell has below the lowest energy that is counted, as in the 2s bands of N, O and F, is left out, so its count can be short.", "Energies are from the valence-band top, and states are counted down to −12 eV. A shell may have gaps between its marks, so its centre is a mean and needn't be a level. Weight in a distant band can pull a mark far out, and the centre too.", "The shares of the highest filled and the lowest empty state are means over any states that are degenerate with them. Those within 0.3 eV can differ, since a flatter band nearby can outweigh that state.", "The d shell of Lu is wide enough to take in part of the neighbours' states, so its weight in the filled states can be too high.", "r²SCAN puts Lu's filled 4f levels too high, so their centre is too shallow, and their share of the highest filled states can be too high.", "These states are calculated without spin–orbit coupling, which would split Hf 5d and Lu 4f.", "The remaining notes are on the crystal's structure and ground state.", "The gap in r²SCAN is typically 20 to 30% too narrow, by our tests.", "With spin–orbit coupling a gap in r²SCAN is usually too narrow, so it needn't be nearer the real one than the gap without."], "caution": "Some of these results are doubtful; see the notes after them.", "values": {"filled_shells": {"Lu 5d": {"electrons_per_atom": 1.2, "centre_eV": -2.37, "lower_mark_eV": -3.5, "upper_mark_eV": -0.9}, "Lu 4f": {"electrons_per_atom": 14.0, "centre_eV": -1.47, "lower_mark_eV": -1.9, "upper_mark_eV": -0.9}, "Hf 5d": {"electrons_per_atom": 1.8, "centre_eV": -2.59, "lower_mark_eV": -3.6, "upper_mark_eV": -1.1}, "O 2p": {"electrons_per_atom": 4.9, "centre_eV": -1.84, "lower_mark_eV": -3.4, "upper_mark_eV": -0.4}}, "shares_within_0.3_eV_of_the_valence_band_top_percent": {"O 2p": 79, "Lu 4f": 16, "Hf 5d": 1, "Lu 5d": 1, "the rest": 2}, "shares_within_0.3_eV_of_the_conduction_band_bottom_percent": {"Hf 5d": 3, "Lu 5d": 3, "O 2p": 2, "the rest": 91}, "shares_of_the_highest_filled_state_percent": {"O 2p": 82, "Lu 4f": 15, "the rest": 2}, "shares_of_the_lowest_empty_state_percent": {"Hf 5d": 3, "Lu 5d": 3, "O 2p": 1, "the rest": 94}}, "structure": {"cell": {"a": 6.805, "b": 9.298, "c": 5.509, "beta": 100.06}, "sites": [["Lu", "4g", 0, 0.31, 0], ["Hf", "4i", 0.2572, 0, 0.3985], ["O", "2c", 0, 0, 0.5], ["O", "4i", 0.4415, 0, 0.733], ["O", "8j", 0.2315, 0.1759, 0.1989]], "relaxed_in": "r²SCAN", "starting_structure": "a calculated one from the Alexandria database"}, "ground_state": {"method": "r²SCAN", "program": "our DFT code", "energy_above_hull_meV_per_atom": 129, "magnetic_order": "none"}, "notes_on_the_results": {"notes": ["The rest of the states lies in shells that aren't named, such as most elements' outer s, or in no orbital, as between the atoms. At the conduction-band bottom it is so large that the named shells are a poor description. Most metals' empty p shells aren't projected on, so their neighbours' counts and shares take in part of that weight.", "The remaining notes are on the crystal's structure and ground state.", "Another structure of this formula, one built by analogy in space group Fd-3m, lies 42 meV per atom below the crystal."]}, "run_times": {"this_property": ["Our DFT code, r²SCAN single point with density of states (11 atoms, 5×5×5 k-mesh, 10×10×10 k-mesh for the density of states): 15 s on 16 vCPUs (AMD EPYC)."]}}